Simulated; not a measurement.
{"formula": "Te2SeO7", "space_group": "Pmn2_1", "property": "point defect", "of": {"defect": "F on O's site", "site": ["O", "2a", 0, 0.103, 0.1293]}, "method": {"name": "HSE06 supercell at one k-point, with the atoms held where r²SCAN+rVV10 left them after a search in PBEsol, and corrected for its size", "program": "VASP 6.6.1, with our DFT code for the band gap and the permittivities, and pydefect 0.10.1 for the correction"}, "notes": ["Only the nearest neighbours are listed, so longer bonds may be left out.", "The remaining notes are on the crystal's structure and ground state.", "The gap in r²SCAN+rVV10 is typically 20 to 30% too narrow, by our tests."], "caution": "Some of these results are doubtful; see the notes after them.", "values": {"host_band_gap_eV": 4.55, "stable_charges": [1, -1], "transition_levels": [{"charges": "+1/-1", "above_valence_band_eV": 1.64, "below_conduction_band_eV": 2.91}]}, "structure": {"cell": {"a": 8.577, "b": 7.371, "c": 4.768}, "sites": [["Te", "4b", 0.2062, 0.1709, 0], ["Se", "2a", 0, 0.4595, 0.4315], ["O", "2a", 0, 0.103, 0.1293], ["O", "2a", 0, 0.3027, 0.6792], ["O", "2a", 0, 0.6649, 0.5561], ["O", "4b", 0.1588, 0.431, 0.2363], ["O", "4b", 0.2147, 0.9165, 0.8469]], "relaxed_in": "r²SCAN+rVV10", "starting_structure": "a calculated one from the Open Quantum Materials Database"}, "ground_state": {"method": "r²SCAN+rVV10", "program": "our DFT code", "energy_above_hull_meV_per_atom": 37, "magnetic_order": "none"}, "notes_on_the_results": {"notes": ["Charges from +1 to −1 were calculated, in a supercell of 80 atoms whose images lie 11.3 Å apart. There, at one mean-value k-point, away from Γ, VASP relaxed 13 defect structures with PBEsol, and then, with r²SCAN+rVV10, the best at each charge that the defect held. A relaxation stops, often at its first step in the second functional, once it is predicted to gain under 4 meV more in the first or 8 meV in the second, and that gain is counted. One that runs out of steps may have up to 50 meV left. The size correction (after Kumagai and Oba) uses a static permittivity of 12.2 to 15.3 by axis. Of three sites it is on the one that is lowest at a charge of +1, by 0.07 and 0.13 eV in PBEsol. Its other charges were started only there, and on another site its levels may differ. Of the five sites that O has, only three were calculated.", "VASP then ran HSE06 on four of the defect's structures and on the perfect cell, with the atoms held. Those are the states that were stable in r²SCAN or might become so, and the hybrid hasn't tested any other charge. The valence-band top is the perfect cell's highest level, moved by r²SCAN's step from its k-point to the true top, and the gap of 4.5 eV is HSE06's by our DFT code. These values leave out spin–orbit coupling, which narrows the ground state's gap by 0.04 eV.", "As the Fermi level rises through the gap, the defect's charge goes from +1 to −1. (+1/−1) lies 1.64 eV above the valence-band top and 2.91 eV below the conduction-band bottom. It takes more than one electron at once (negative U), and there the charge 0 lies 0.84 eV higher.", "Counting from the valence-band top, the study from r²SCAN+rVV10's energies, in the same gap, has (+1/−1) at 1.51 eV.", "At a charge of +1, it has 2 Te at 2.15 Å and 1 O at 2.50 Å, where O had 2 Te at 1.94 Å and 1 O at 2.60 Å. At a charge of −1, it has 1 Te at 1.92 Å, where O had 2 Te at 1.94 Å (of which 1 Te is now 2.74 Å away), and one O atom has moved 1.2 Å off its site.", "At a charge of −1, HSE06 leaves a force of 0.7 eV/Å, net of any in the perfect cell, on an atom, so that state might gain up to some tenths of an eV by relaxing.", "HSE06 often makes so wide a gap too narrow, by a few tenths of an eV or, in the widest, by over 2 eV, so levels may lie further from one edge or both than is given, and one just inside the true gap may be missed."], "on_the_method": {"known_error": "Twenty donors' levels were 0.13 eV from measured ones on average, but the eight deeper than 0.1 eV were 0.3 off and the worst 1.2."}}, "run_times": {"this_property": ["Our DFT code, r²SCAN single point, 2 runs (20 atoms): 11 s (45 k-points) and 34 s (144 k-points) on 4 vCPUs (Intel Xeon).", "Our DFT code, r²SCAN single point with band energies, 2 runs (20 atoms, 45 k-points): 14 s (bands at 47 k-points) and 17 s (bands at 64 k-points) on 16 vCPUs (AMD EPYC).", "Our DFT code, r²SCAN single point with band energies, 2 runs (20 atoms): 16 s (72 k-points, bands at 4 k-points) and 23 s (45 k-points, bands at 10 k-points) on 4 vCPUs (AMD EPYC).", "Our DFT code, HSE06 single point with band energies (20 atoms, 24 k-points, bands at 4 k-points): 1.8 min on 16 vCPUs (AMD EPYC).", "Our DFT code, r²SCAN DFPT Γ-point phonons, permittivity and Born charges with their ground state (20 atoms, 45 k-points, further k-points of its own for the field's response): 56 s on 16 vCPUs (AMD EPYC).", "pydefect, finite-size charge corrections, 18 runs: 2 to 3 s each on 4 vCPUs (AMD EPYC), summing to 38 s.", "Its runs, timed or not, include those on the perfect crystal, and the semilocal search for the defect's structures."]}}